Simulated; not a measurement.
{"formula": "Ca2NiGa2", "space_group": "C2/m", "property": "Bader charges", "method": {"name": "r²SCAN, with Bader's analysis of the density", "program": "our DFT code", "known_error": "In our tests on over 100 crystals, our DFT code's and VASP's mean charges of an element differed by 0.01 e in the median, and by about 0.3 e at most, in perchlorates, where our DFT code's match a calculation with all the electrons."}, "notes": ["Sites are numbered by element in the order of the structure's list, and are given only where an element's atoms differ by 0.05 e or more.", "A Bader charge is not an oxidation state: in a salt it's usually smaller, and in an alloy it also counts how the atoms share the space.", "Our own script averages the atoms' charges, and gives any maximum of the density on a bond between two like atoms of a non-metal or metalloid to those atoms.", "Electrons between the atoms, as in an electride, count as an atom's unless the density has a maximum there."], "structure": {"cell": {"a": 10.844, "b": 4.24, "c": 10.648, "beta": 117.33}, "sites": [["Ca", "4i", 0.0069, 0, 0.1649], ["Ca", "4i", 0.193, 0, 0.6136], ["Ni", "4i", 0.2891, 0, 0.1561], ["Ga", "4i", 0.3133, 0, 0.9377], ["Ga", "4i", 0.4954, 0, 0.6235]], "relaxed_in": "r²SCAN", "starting_structure": "a calculated one from the Alexandria database"}, "values": {"mean_charges_e": {"Ca": 1.34, "Ni": -0.92, "Ga": -0.88}, "charges_of_unlike_sites_e": {"Ga1": -0.48, "Ga2": -1.27}, "mean_basin_volumes_Å3": {"Ca": 15.2, "Ni": 21.1, "Ga": 28.6}}, "ground_state": {"method": "r²SCAN", "program": "our DFT code", "energy_above_hull_meV_per_atom": 42, "magnetic_order": "none"}, "run_times": {"this_property": ["Our DFT code, r²SCAN single point with Bader charges (10 atoms, 480 k-points): 19 s on 16 vCPUs (AMD EPYC)."]}}